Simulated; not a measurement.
{"material": "amorphous Ge₅₀As₁₄Te₂₆Se₁₀", "nominal_atomic_percent": {"As": 14.0, "Ge": 50.0, "Se": 10.0, "Te": 26.0}, "how_its_cells_were_made": "A learned potential (a NEP) cooled 6 melts of about 100 atoms (starting temperature 1200 K) at 0.7 K/ps, under 0.3 GPa, and another, PET-MAD, annealed them. VASP, in r²SCAN+rVV10 without spin, then relaxed each glass's atoms and volume at 0 K. The melts were cooled under a load, which was chosen to bring six trial glasses near their measured densities. So fast a quench leaves more disorder than a real glass has, and the composition may really crystallise or unmix.", "cell": "Number 5 of 6. One cell's values scatter about the glass's.", "atoms_in_the_cell": {"As": 14, "Ge": 50, "Se": 10, "Te": 26}, "structure": {"method": "A learned potential's quench, last relaxed in r²SCAN+rVV10 by our DFT code.", "cubic_cell_side_angstrom": 14.117, "positions_angstrom": {"As": [[9.97, 5.99, 11.34], [11.39, 2.48, 10.98], [12.19, 13.82, 7.48], [9.56, 6.61, 0.28], [6.06, 4.36, 12.03], [6.58, 14.04, 9.34], [3.35, 7.84, 3.87], [11.57, 7.96, 0.49], [13.83, 6.89, 3.97], [6.42, 6.15, 2.5], [7.8, 0.48, 11.44], [4.1, 0.43, 12.68], [4.04, 10.47, 13.0], [10.07, 0.3, 1.43]], "Ge": [[4.99, 9.64, 1.03], [13.15, 5.93, 13.68], [5.16, 4.52, 6.01], [0.53, 12.27, 0.73], [7.51, 6.08, 8.78], [1.77, 9.22, 13.54], [9.01, 2.21, 10.15], [3.04, 0.3, 3.7], [7.51, 10.11, 1.4], [11.26, 9.81, 13.01], [3.61, 10.52, 3.0], [9.32, 2.63, 1.59], [4.41, 12.36, 7.14], [11.79, 8.81, 2.94], [8.53, 9.34, 7.2], [11.49, 4.42, 12.47], [2.9, 5.68, 1.15], [5.9, 3.67, 1.84], [10.55, 12.45, 8.94], [11.4, 2.05, 7.28], [8.34, 7.74, 2.08], [4.86, 7.17, 0.92], [11.13, 6.68, 7.06], [12.8, 12.16, 4.14], [10.97, 13.66, 13.32], [1.42, 14.07, 9.61], [4.95, 13.09, 10.88], [2.15, 1.33, 11.54], [4.69, 4.1, 9.97], [11.76, 10.25, 8.85], [12.7, 0.72, 12.08], [10.72, 4.39, 0.7], [11.0, 9.16, 6.7], [8.13, 4.51, 10.65], [6.15, 2.91, 4.17], [12.35, 3.53, 9.0], [12.56, 9.3, 11.0], [12.26, 11.74, 0.04], [1.91, 5.96, 3.4], [2.97, 12.6, 13.91], [0.9, 5.11, 6.95], [11.39, 5.79, 9.32], [0.68, 3.33, 8.66], [5.37, 6.77, 4.71], [13.28, 9.93, 5.51], [1.28, 8.4, 5.35], [7.99, 13.3, 3.99], [6.5, 8.88, 5.75], [9.65, 12.87, 11.32], [12.91, 5.4, 5.71]], "Se": [[0.59, 10.2, 11.66], [4.11, 12.91, 1.9], [6.16, 11.5, 12.06], [9.8, 7.87, 3.96], [7.5, 3.11, 0.14], [13.43, 13.27, 10.43], [9.13, 10.64, 12.23], [11.13, 13.44, 5.34], [0.47, 1.54, 13.24], [1.61, 7.27, 7.5]], "Te": [[0.04, 13.98, 2.65], [12.31, 2.93, 4.96], [8.06, 8.46, 9.62], [3.58, 3.24, 0.61], [0.93, 9.95, 1.96], [6.57, 10.82, 3.89], [2.59, 3.97, 5.08], [4.86, 6.3, 8.51], [8.66, 5.77, 6.45], [8.27, 11.96, 7.68], [5.71, 0.43, 4.9], [14.08, 10.98, 7.83], [13.45, 6.94, 10.43], [7.57, 13.64, 1.33], [2.15, 3.92, 10.87], [8.77, 2.01, 7.54], [13.17, 4.17, 1.61], [2.97, 11.94, 9.53], [1.62, 6.57, 13.16], [5.68, 6.91, 12.49], [10.94, 11.35, 2.33], [8.77, 3.12, 4.09], [4.47, 9.63, 7.22], [2.25, 12.56, 5.54], [1.29, 1.13, 7.29], [4.85, 1.89, 8.6]]}}, "density": {"method": "The volume that VASP's r²SCAN+rVV10 gave after the learned potential's quench.", "known_error": "It was about 4% under the measured density in 32 chalcogenide glasses and films.", "g_per_cm3": 5.19}, "thermal_conductivity": {"method": "Calculated by the harmonic theory of Allen and Feldman, in r²SCAN+rVV10 without spin, by our plane-wave PAW DFT code. That relaxed the cell's atoms again at its volume, to 0.003 eV/Å, and found its force constants by perturbation theory, at 300 eV and Γ. They were interpolated to 4×4×4 wavevectors. The long-ranged forces of the Born charges are left out in this cell, where the filled and empty levels at that k-point, which may be a defect's, lie within 0.5 eV, and the levels there are smeared by 0.05 eV. A mode's diffusivity sums its couplings to the others by the heat flux, and we gave that sum's delta function a Gaussian's standard deviation of 0.42 meV, which is four spacings of the lower half of the modes. The modes have Bose–Einstein statistics, and the structure is frozen at every temperature. Anharmonicity, the long free paths of sound waves, any electrons' heat and a film's interfaces are left out.", "known_error": "It usually reads low, and it failed its check on changes. For about 35 chalcogenide glasses and films at room temperature, it gave a median of about 0.75 of the measured value, and 0.6 to 1.15 for eight in ten. Most bulk selenides read about 0.7, as did Ge₂Sb₂Te₅, the best-measured film, while one laboratory's films and two Te-rich glasses mostly read high. It followed the changes among bulk Ge–Ga–Se glasses, but among like tellurides it did worse than assuming none. Other temperatures are unchecked, and many such glasses soften or crystallise below 600 K.", "at_300_k_w_per_m_k": 0.194, "along_x_y_and_z_at_300_k_w_per_m_k": [0.202, 0.201, 0.18], "by_temperature_w_per_m_k": {"100 K": 0.174, "150 K": 0.186, "200 K": 0.19, "250 K": 0.193, "300 K": 0.194, "400 K": 0.195, "500 K": 0.196, "600 K": 0.196}}, "run_times": ["r²SCAN+rVV10 relaxation, perturbation theory and Allen–Feldman sums in our DFT code (100 atoms): 938 s on 16 vCPUs (AMD EPYC)."]}